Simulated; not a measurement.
{"material": "F-43m GaN(110) on Pnma GeSe(100)", "family": "junctions of semiconductors and insulators", "design": {"substrate": "GeSe", "film": "GaN F-43m", "fit": 1}, "method": "One abrupt interface between two stoichiometric slabs in vacuum, at 0 K, with the film strained to the substrate. Indices are on the axes of each space group's standard setting. Each crystal was relaxed beforehand in r²SCAN+rVV10 in VASP. The learned potential PET-MAD ranked its faces and endings, and with D3 chose the arrangement, and but for magnetic metals and some other magnets set the film's thinning and inner displacements and each slab's far face, which DFT holds as they are. r²SCAN+rVV10 in our DFT code (PAW, 480 eV, dipole correction) relaxed up to 6 Å on each side of the interface, and the same atoms of each slab alone, for up to three pairs of endings. The values are those of the pair with the highest work of separation less the cost of its two cuts, which is the potential's less what the bare slabs gain in DFT. Band edges are those of the unstrained bulk crystals in HSE06, plus any spin–orbit shift from r²SCAN in VASP, lined up by the atoms' potentials in each slab's middle, and followed to the interface along any field there.", "check_against_measurements": {"summary": "The valence offsets were compared with published measurements on 103 pairs, whatever face was measured, and the conduction offsets on 40, many of them derived from measured gaps. They were 0.91 and 0.93 eV off (root mean square). Half of the valence offsets were within 0.38 eV, but 19 missed by over 1 eV, and the worst by 3.9 eV. Sorted afterwards, those with a face that is said to be made neutral by a partly filled plane, or with a warning of a field, did no better than predicting no change, and those with a gap of over 6 eV were about 1.2 eV off. The work and the dipole are unchecked. About a fifth of the library was added after this comparison: most of its magnets, ordered alloys and semimetals, every crystal of over 24 atoms, and those with Pr, Nd or a noble gas.", "properties": {"valence offset": {"bar": "missed, with a mean error in a change of 0.92 eV, against a bar of 0.35 and 1.76 for predicting no change", "least_change_taken_as_resolved": "0.95 eV"}, "conduction offset": {"bar": "missed, with a mean error in a change of 0.70 eV, against a bar of 0.35 and 1.42 for predicting no change", "least_change_taken_as_resolved": "0.95 eV"}}}, "known_limit": "Our DFT code often warns that a k-mesh, which is shifted off Γ, lacks the crystal's symmetry. For 107 bulk crystals with that warning, the HSE06 gaps were within 0.1 eV of VASP's. Its effect on the slabs is untested.", "warnings": ["Nothing tests how far the two crystals would react in time, or whether this interface could be grown. Other faces, endings or oxygen contents can give very different values."], "caution": "Some of these results are doubtful; see the notes after them.", "substrate": {"formula": "GeSe", "space_group": "Pnma", "lattice_lengths_A": [10.904, 3.785, 4.571], "face": "(100)", "cells_in_the_ending": 1, "outer_planes_before_relaxing": "GeSe, GeSe at 2.6 Å", "on_the_relaxed_bare_face": "each element's outermost atom lies at a depth of 0.0 Å for Ge and 0.2 Å for Se", "hse06_gap_eV": 1.33, "r2scan_rvv10_gap_without_spin_orbit_coupling_eV": 1.04, "spin_orbit_coupling_included": true, "bare_ionisation_energy_eV": 4.96, "bare_electron_affinity_eV": 3.63}, "film": {"formula": "GaN", "space_group": "F-43m", "lattice_lengths_A": [4.497, 4.497, 4.497], "face": "(110)", "cells_in_the_ending": 1, "outer_planes_before_relaxing": "GaN, GaN at 1.6 Å", "on_the_relaxed_bare_face": "each element's outermost atom lies at a depth of 0.0 Å for N and 0.2 Å for Ga", "note": "The lattice lengths are the unstrained crystal's, and the bare levels the strained film's.", "hse06_gap_eV": 3.0, "r2scan_rvv10_gap_without_spin_orbit_coupling_eV": 2.14, "spin_orbit_coupling_included": true, "bare_ionisation_energy_eV": 6.71, "bare_electron_affinity_eV": 3.7}, "fit": "5 cells of GaN(110) on 4 of GeSe(100), with [001] along [001], in 69.2 Å² and 200 atoms; the film is strained by +1.7% and −4.8% in the plane and +0.1% along its normal", "values": {"valence_offset_eV": -1.62, "conduction_offset_eV": 0.05, "work_of_separation_J_per_m2": 1.01, "shortest_distance_across_A": 2.07, "interface_dipole_eV": 0.12, "alignment": "between types I and II, as the two conduction edges are nearly level"}, "standard_errors": {}, "definitions": {"valence_offset_eV": "The film's valence edge less the substrate's.", "conduction_offset_eV": "The film's conduction edge less the substrate's.", "work_of_separation_J_per_m2": "The energy to part the interface into two relaxed slabs, with the film still strained.", "shortest_distance_across_A": "The shortest distance between an atom of the substrate and one of the film.", "interface_dipole_eV": "How far joining raises the film's levels against the substrate's, from where a common vacuum level puts them."}, "search": ["the learned potential PET-MAD, with D3's dispersion, relaxed 32 placings, and has a work of separation of 0.97 J/m² for this one", "GeSe ends, before relaxing and in one cell of its face, in GeSe, GeSe at 2.6 Å", "GaN ends, before relaxing and in one cell of its face, in GaN, GaN at 1.6 Å"], "other_endings": [], "bonding": "shortest distance across 2.07 Å (N–Ge, the film's atom first); contacts within 1.17 times their covalent radii and 0.7 Å of both atoms' shortest: N–Ge 5.8 per nm² at 2.07–2.10 Å, Ga–Se 5.8 per nm² at 2.43–2.48 Å, Ga–Ge 1.4 per nm² at 2.73 Å", "structure": {"cell_A": [[0.0, 4.571, 0.0], [-15.142, 0.0, 0.0], [0.0, 0.0, 60.48]], "symbols": "Ge Se Se Ge Ge Se Se Ge Ge Se Se Ge Ge Se Se Ge Ge Se Se Ge Ge Se Se Ge Ge Se Se Ge Ge Se Se Ge Ge Se Se Ge Ge Se Se Ge Ge Se Se Ge Ge Se Se Ge Ge Se Se Ge Ge Se Se Ge Ge Se Se Ge Ge Se Se Ge Ge Se Se Ge Ge Se Se Ge Ge Se Se Ge Ge Se Se Ge Ga N Ga N Ga N Ga N Ga N Ga N Ga N Ga N Ga N Ga N Ga N Ga N Ga N Ga N Ga N Ga N Ga N Ga N Ga N Ga N Ga N Ga N Ga N Ga N Ga N Ga N Ga N Ga N Ga N Ga N Ga N Ga N Ga N Ga N Ga N Ga N Ga N Ga N Ga N Ga N Ga N Ga N Ga N Ga N Ga N Ga N Ga N Ga N Ga N Ga N Ga N Ga N Ga N Ga N Ga N Ga N Ga N Ga N Ga N Ga N", "substrate_atoms": 80, "positions_from_the_learned_potential_A": [[-8.52, 2.82, 7.86], [-10.41, 4.54, 8.07], [-8.52, 2.26, 10.33], [-10.41, 0.55, 10.54], [-8.52, 4.04, 13.37], [-10.41, 2.34, 13.64], [-8.52, 0.05, 15.87], [-10.41, 1.75, 16.14], [-8.52, 2.82, 18.82], [-10.41, 4.52, 19.09], [-8.52, 2.23, 21.32], [-10.41, 0.53, 21.59], [-8.52, 4.04, 24.28], [-10.41, 2.34, 24.54], [-8.52, 0.05, 26.77], [-10.41, 1.75, 27.04], [-8.52, 3.47, 29.33], [-10.4, 0.41, 29.93], [-8.8, 2.59, 32.88], [-10.55, 0.74, 33.06], [-4.74, 2.82, 7.86], [-6.63, 4.54, 8.07], [-4.73, 2.26, 10.33], [-6.63, 0.55, 10.54], [-4.73, 4.04, 13.37], [-6.62, 2.34, 13.64], [-4.73, 0.05, 15.87], [-6.62, 1.75, 16.14], [-4.73, 2.82, 18.82], [-6.62, 4.52, 19.09], [-4.73, 2.23, 21.32], [-6.62, 0.53, 21.59], [-4.73, 4.04, 24.28], [-6.62, 2.34, 24.54], [-4.73, 0.05, 26.77], [-6.62, 1.75, 27.04], [-4.73, 3.45, 29.48], [-6.64, 0.4, 29.95], [-5.21, 2.55, 33.02], [-7.1, 0.72, 33.08], [-0.95, 2.82, 7.86], [-2.84, 4.54, 8.07], [-0.95, 2.26, 10.33], [-2.84, 0.55, 10.54], [-0.95, 4.04, 13.37], [-2.84, 2.34, 13.64], [-0.95, 0.05, 15.87], [-2.84, 1.75, 16.14], [-0.95, 2.82, 18.82], [-2.84, 4.52, 19.09], [-0.95, 2.23, 21.32], [-2.84, 0.53, 21.59], [-0.95, 4.04, 24.28], [-2.84, 2.34, 24.54], [-0.95, 0.05, 26.77], [-2.84, 1.75, 27.04], [-0.94, 3.33, 30.15], [-2.88, 0.37, 30.19], [-0.79, 2.56, 33.03], [-3.3, 0.79, 33.45], [-12.31, 2.82, 7.86], [-14.2, 4.54, 8.07], [-12.3, 2.26, 10.33], [-14.2, 0.55, 10.54], [-12.3, 4.04, 13.37], [-14.2, 2.34, 13.64], [-12.3, 0.05, 15.87], [-14.2, 1.75, 16.14], [-12.3, 2.82, 18.82], [-14.2, 4.52, 19.09], [-12.3, 2.23, 21.32], [-14.2, 0.53, 21.59], [-12.3, 4.04, 24.28], [-14.2, 2.34, 24.54], [-12.3, 0.05, 26.77], [-14.2, 1.75, 27.04], [-12.31, 3.47, 29.42], [-14.19, 0.41, 30.01], [-12.28, 2.6, 32.87], [-14.04, 0.76, 33.07], [-1.43, 1.52, 52.37], [-2.95, 2.49, 52.62], [-15.06, 3.6, 51.05], [-1.43, 0.19, 51.0], [-1.43, 1.32, 49.39], [-15.06, 2.49, 49.42], [-15.06, 3.59, 47.82], [-1.44, 0.2, 47.82], [-1.44, 1.31, 46.23], [-15.06, 2.48, 46.23], [-2.95, 3.59, 44.64], [-1.44, 0.2, 44.64], [-1.44, 1.31, 43.05], [-2.95, 2.48, 43.05], [-15.06, 3.59, 41.46], [-1.44, 0.2, 41.46], [-1.41, 1.32, 39.91], [-15.05, 2.48, 39.87], [-15.04, 3.6, 38.3], [-1.42, 0.18, 38.35], [-1.4, 1.3, 36.78], [-15.07, 2.5, 36.69], [-0.05, 3.63, 35.12], [-1.51, 0.23, 35.23], [-4.46, 1.52, 52.37], [-5.98, 2.49, 52.62], [-2.95, 3.6, 51.05], [-4.46, 0.19, 51.0], [-4.46, 1.32, 49.39], [-2.95, 2.49, 49.42], [-2.95, 3.59, 47.82], [-4.46, 0.2, 47.82], [-4.46, 1.31, 46.23], [-2.95, 2.48, 46.23], [-5.98, 3.59, 44.64], [-4.46, 0.2, 44.64], [-4.46, 1.31, 43.05], [-5.98, 2.48, 43.05], [-2.95, 3.59, 41.46], [-4.46, 0.2, 41.46], [-4.48, 1.31, 39.91], [-2.95, 2.45, 39.93], [-2.94, 3.61, 38.44], [-4.47, 0.18, 38.34], [-4.48, 1.3, 36.78], [-2.95, 2.41, 36.9], [-2.89, 3.67, 35.59], [-4.35, 0.2, 35.21], [-7.49, 1.52, 52.37], [-9.0, 2.49, 52.62], [-5.98, 3.6, 51.05], [-7.49, 0.19, 51.0], [-7.49, 1.32, 49.39], [-5.98, 2.49, 49.42], [-5.98, 3.59, 47.82], [-7.49, 0.2, 47.82], [-7.49, 1.31, 46.23], [-5.98, 2.48, 46.23], [-9.01, 3.59, 44.64], [-7.49, 0.2, 44.64], [-7.49, 1.31, 43.05], [-9.01, 2.48, 43.05], [-5.98, 3.59, 41.46], [-7.49, 0.2, 41.46], [-7.5, 1.3, 39.87], [-5.99, 2.48, 39.87], [-5.99, 3.59, 38.3], [-7.49, 0.21, 38.24], [-7.47, 1.32, 36.64], [-5.96, 2.49, 36.69], [-5.85, 3.6, 35.12], [-7.38, 0.2, 35.05], [-10.52, 1.52, 52.37], [-12.03, 2.49, 52.62], [-9.0, 3.6, 51.05], [-10.52, 0.19, 51.0], [-10.52, 1.32, 49.39], [-9.01, 2.49, 49.42], [-9.01, 3.59, 47.82], [-10.52, 0.2, 47.82], [-10.52, 1.31, 46.23], [-9.01, 2.48, 46.23], [-12.03, 3.59, 44.64], [-10.52, 0.2, 44.64], [-10.52, 1.31, 43.05], [-12.03, 2.48, 43.05], [-9.01, 3.59, 41.46], [-10.52, 0.2, 41.46], [-10.52, 1.3, 39.86], [-9.01, 2.49, 39.84], [-9.01, 3.6, 38.26], [-10.52, 0.21, 38.23], [-10.52, 1.33, 36.62], [-8.99, 2.49, 36.63], [-8.96, 3.64, 35.09], [-10.52, 0.21, 35.04], [-13.55, 1.52, 52.37], [-15.06, 2.49, 52.62], [-12.03, 3.6, 51.05], [-13.55, 0.19, 51.0], [-13.55, 1.32, 49.39], [-12.03, 2.49, 49.42], [-12.03, 3.59, 47.82], [-13.55, 0.2, 47.82], [-13.55, 1.31, 46.23], [-12.03, 2.48, 46.23], [-15.06, 3.59, 44.64], [-13.55, 0.2, 44.64], [-13.55, 1.31, 43.05], [-15.06, 2.48, 43.05], [-12.03, 3.59, 41.46], [-13.55, 0.2, 41.46], [-13.53, 1.3, 39.87], [-12.03, 2.49, 39.84], [-12.03, 3.6, 38.25], [-13.54, 0.22, 38.25], [-13.57, 1.32, 36.64], [-12.05, 2.5, 36.62], [-12.1, 3.65, 35.08], [-13.65, 0.21, 35.05]], "relaxed_positions_A": [[-8.52, 2.82, 7.86], [-10.41, 4.54, 8.07], [-8.52, 2.26, 10.33], [-10.41, 0.55, 10.54], [-8.52, 4.04, 13.37], [-10.41, 2.34, 13.64], [-8.52, 0.05, 15.87], [-10.41, 1.75, 16.14], [-8.52, 2.82, 18.82], [-10.41, 4.52, 19.09], [-8.52, 2.23, 21.32], [-10.41, 0.53, 21.59], [-8.52, 4.04, 24.28], [-10.41, 2.34, 24.54], [-8.52, 0.05, 26.77], [-10.41, 1.75, 27.04], [-8.52, 3.37, 29.25], [-10.41, 0.29, 29.88], [-8.81, 2.56, 32.87], [-10.56, 0.72, 33.01], [-4.74, 2.82, 7.86], [-6.63, 4.54, 8.07], [-4.73, 2.26, 10.33], [-6.63, 0.55, 10.54], [-4.73, 4.04, 13.37], [-6.62, 2.34, 13.64], [-4.73, 0.05, 15.87], [-6.62, 1.75, 16.14], [-4.73, 2.82, 18.82], [-6.62, 4.52, 19.09], [-4.73, 2.23, 21.32], [-6.62, 0.53, 21.59], [-4.73, 4.04, 24.28], [-6.62, 2.34, 24.54], [-4.73, 0.05, 26.77], [-6.62, 1.75, 27.04], [-4.72, 3.36, 29.35], [-6.64, 0.28, 29.91], [-5.18, 2.54, 33.0], [-7.1, 0.73, 33.05], [-0.95, 2.82, 7.86], [-2.84, 4.54, 8.07], [-0.95, 2.26, 10.33], [-2.84, 0.55, 10.54], [-0.95, 4.04, 13.37], [-2.84, 2.34, 13.64], [-0.95, 0.05, 15.87], [-2.84, 1.75, 16.14], [-0.95, 2.82, 18.82], [-2.84, 4.52, 19.09], [-0.95, 2.23, 21.32], [-2.84, 0.53, 21.59], [-0.95, 4.04, 24.28], [-2.84, 2.34, 24.54], [-0.95, 0.05, 26.77], [-2.84, 1.75, 27.04], [-0.95, 3.2, 30.15], [-2.89, 0.24, 30.15], [-0.91, 2.52, 33.06], [-3.35, 0.76, 33.4], [-12.31, 2.82, 7.86], [-14.2, 4.54, 8.07], [-12.3, 2.26, 10.33], [-14.2, 0.55, 10.54], [-12.3, 4.04, 13.37], [-14.2, 2.34, 13.64], [-12.3, 0.05, 15.87], [-14.2, 1.75, 16.14], [-12.3, 2.82, 18.82], [-14.2, 4.52, 19.09], [-12.3, 2.23, 21.32], [-14.2, 0.53, 21.59], [-12.3, 4.04, 24.28], [-14.2, 2.34, 24.54], [-12.3, 0.05, 26.77], [-14.2, 1.75, 27.04], [-12.32, 3.36, 29.34], [-14.2, 0.28, 29.98], [-12.32, 2.56, 32.87], [-14.09, 0.73, 33.06], [-1.42, 1.52, 52.35], [-2.93, 2.5, 52.61], [-15.05, 3.6, 51.03], [-1.42, 0.19, 50.98], [-1.42, 1.32, 49.37], [-15.05, 2.49, 49.4], [-15.05, 3.59, 47.81], [-1.42, 0.2, 47.81], [-1.42, 1.31, 46.22], [-15.05, 2.48, 46.22], [-2.94, 3.59, 44.63], [-1.42, 0.2, 44.63], [-1.42, 1.31, 43.04], [-2.94, 2.48, 43.04], [-15.05, 3.59, 41.45], [-1.42, 0.2, 41.45], [-1.4, 1.32, 39.89], [-15.03, 2.48, 39.86], [-15.03, 3.59, 38.28], [-1.41, 0.18, 38.35], [-1.39, 1.29, 36.77], [-15.06, 2.49, 36.69], [-0.05, 3.61, 35.11], [-1.49, 0.22, 35.24], [-4.45, 1.52, 52.35], [-5.96, 2.5, 52.61], [-2.93, 3.6, 51.03], [-4.45, 0.19, 50.98], [-4.45, 1.32, 49.37], [-2.94, 2.49, 49.4], [-2.94, 3.59, 47.81], [-4.45, 0.2, 47.81], [-4.45, 1.31, 46.22], [-2.94, 2.48, 46.22], [-5.96, 3.59, 44.63], [-4.45, 0.2, 44.63], [-4.45, 1.31, 43.04], [-5.96, 2.48, 43.04], [-2.94, 3.59, 41.45], [-4.45, 0.2, 41.45], [-4.47, 1.31, 39.88], [-2.94, 2.46, 39.91], [-2.93, 3.61, 38.39], [-4.46, 0.18, 38.31], [-4.46, 1.29, 36.73], [-2.94, 2.41, 36.86], [-2.87, 3.63, 35.48], [-4.33, 0.19, 35.17], [-7.48, 1.52, 52.35], [-8.99, 2.5, 52.61], [-5.96, 3.6, 51.03], [-7.48, 0.19, 50.98], [-7.48, 1.32, 49.37], [-5.96, 2.49, 49.4], [-5.96, 3.59, 47.81], [-7.48, 0.2, 47.81], [-7.48, 1.31, 46.22], [-5.96, 2.48, 46.22], [-8.99, 3.59, 44.63], [-7.48, 0.2, 44.63], [-7.48, 1.31, 43.04], [-8.99, 2.48, 43.04], [-5.96, 3.59, 41.45], [-7.48, 0.2, 41.45], [-7.49, 1.3, 39.84], [-5.98, 2.48, 39.86], [-5.98, 3.59, 38.27], [-7.48, 0.21, 38.23], [-7.46, 1.31, 36.6], [-5.94, 2.48, 36.67], [-5.84, 3.6, 35.09], [-7.38, 0.18, 35.03], [-10.5, 1.52, 52.35], [-12.02, 2.5, 52.61], [-8.99, 3.6, 51.03], [-10.51, 0.19, 50.98], [-10.51, 1.32, 49.37], [-8.99, 2.49, 49.4], [-8.99, 3.59, 47.81], [-10.51, 0.2, 47.81], [-10.51, 1.31, 46.22], [-8.99, 2.48, 46.22], [-12.02, 3.59, 44.63], [-10.51, 0.2, 44.63], [-10.51, 1.31, 43.04], [-12.02, 2.48, 43.04], [-8.99, 3.59, 41.45], [-10.51, 0.2, 41.45], [-10.51, 1.3, 39.83], [-9.0, 2.49, 39.83], [-9.0, 3.59, 38.22], [-10.5, 0.21, 38.21], [-10.51, 1.32, 36.58], [-8.98, 2.48, 36.61], [-8.95, 3.63, 35.05], [-10.52, 0.18, 35.01], [-13.53, 1.52, 52.35], [-15.05, 2.5, 52.61], [-12.02, 3.6, 51.03], [-13.53, 0.19, 50.98], [-13.53, 1.32, 49.37], [-12.02, 2.49, 49.4], [-12.02, 3.59, 47.81], [-13.54, 0.2, 47.81], [-13.54, 1.31, 46.22], [-12.02, 2.48, 46.22], [-15.05, 3.59, 44.63], [-13.54, 0.2, 44.63], [-13.54, 1.31, 43.04], [-15.05, 2.48, 43.04], [-12.02, 3.59, 41.45], [-13.54, 0.2, 41.45], [-13.52, 1.3, 39.84], [-12.01, 2.49, 39.83], [-12.02, 3.59, 38.22], [-13.52, 0.21, 38.24], [-13.56, 1.31, 36.61], [-12.04, 2.49, 36.61], [-12.1, 3.63, 35.05], [-13.64, 0.19, 35.03]], "largest_force_eV_per_A": 0.024}, "notes_on_the_results": {"warnings": ["The calculated cell of GeSe differs in shape from its measured one by over 5%, so the fit and the strains may not be the real crystal's."]}, "run_times": ["structure search with the learned potential PET-MAD and D3 (200 atoms): 454 s on 16 vCPUs (AMD EPYC).", "r²SCAN+rVV10 potentials and edges of a bulk crystal in our DFT code, 2 runs (2 to 8 atoms): 6 to 7 s each on 16 vCPUs (AMD EPYC).", "HSE06 band edges of a bulk crystal in our DFT code, 2 runs (2 to 8 atoms): 4 to 10 s each on 16 vCPUs (AMD EPYC).", "r²SCAN+rVV10 relaxation of a slab in our DFT code, 3 runs (80 to 200 atoms): 114 to 1,688 s each on 16 vCPUs (AMD EPYC).", "r²SCAN+rVV10 single point of a slab in our DFT code (200 atoms): 372 s on 60 vCPUs (Intel Xeon).", "r²SCAN+rVV10 single point of a slab in our DFT code, 2 runs (80 to 120 atoms): 78 to 105 s each on 16 vCPUs (AMD EPYC, Intel Xeon)."]}